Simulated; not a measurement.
{"formula": "Zr4NbC5", "space_group": "I4/mmm", "property": "surface energy and work function", "of": {"face": "(0 0 1)", "termination": "ZrC, with ZrC at 2.38 Å and NbC at 4.64 Å beneath it as cut"}, "method": {"name": "r²SCAN on a slab", "program": "dft", "known_error": "In our r²SCAN tests, work functions were 0.2 eV too low on average and up to 0.7 (37 faces of 16 crystals), and five elements' mean surface energies within 21% of measurement; compounds' are untested."}, "notes": ["The surface stress is rough: in our test on one face of a metal, it went from 0.8 to 1.9 N/m with the mesh and the thickness.", "The cut breaks 36.7 Zr–Zr (3.31 Å) and 18.4 Zr–C (2.36 Å) bonds per nm², for the two new faces together.", "The slab is bare and stoichiometric. A learned potential (PET-OMat) chose its cut and starting positions, from which r²SCAN relaxed it. A reconstruction may have been missed, and no other thickness was tried."], "structure": {"cell": {"a": 3.3, "c": 23.276}, "sites": [["Zr", "4e", 0, 0, 0.1995], ["Zr", "4e", 0, 0, 0.4015], ["Nb", "2a", 0, 0, 0], ["C", "2b", 0, 0, 0.5], ["C", "4e", 0, 0, 0.0963], ["C", "4e", 0, 0, 0.3007]], "relaxed_in": "r²SCAN", "starting_structure": "a calculated one, made by putting other elements into a structure from the Materials Project or the Crystallography Open Database and relaxing it with the learned potential PET-OMat", "slab": {"atoms": 10, "thickness_A": 11.6, "surface_cell": {"a": 3.3, "b": 3.3, "gamma": 90.0}}}, "values": {"surface_energy_J_per_m2": 1.69, "work_function_eV": 3.77, "tensile_surface_stress_averaged_over_directions_N_per_m": 2.8, "outer_atoms_move_out_from_slab_middle_A": {"C": -0.01, "Zr": -0.1}}, "ground_state": {"method": "r²SCAN", "program": "dft", "energy_above_hull_meV_per_atom": 17, "magnetic_order": "none"}, "run_times": {"this_property": ["The learned potential PET-OMat, first guess at the structure, which DFT may not use (10 atoms): 13 s on 4 vCPUs (AMD EPYC).", "The learned potential PET-OMat, screening and relaxations of candidate slabs, 3 runs (at most 112 atoms): from 32 s (1 face) to 1.8 min (14 faces) on 16 vCPUs (AMD EPYC), summing to 3.3 min.", "r²SCAN relaxation in a fixed cell (50 atoms, 32 k-points, cell with vacuum, 5 steps): 36 s on 16 vCPUs (AMD EPYC).", "r²SCAN relaxation in a fixed cell (10 atoms, 121 k-points, cell with vacuum, 5 steps): 6 s on 4 vCPUs (AMD EPYC 9R45).", "r²SCAN single point, 2 runs: 30 s (10 atoms, 1,680 k-points) and 34 s (50 atoms, 60 k-points, cell with vacuum) on 16 vCPUs (AMD EPYC).", "r²SCAN single point, 2 runs (10 atoms): 16 s (289 k-points, cell with vacuum) and 60 s (1,734 k-points) on 4 vCPUs (Intel Xeon).", "r²SCAN relaxation in a fixed cell, 4 runs (cell with vacuum): from 2.5 min (40 atoms, 44 k-points, 5 steps) to 6.4 min (80 atoms, 24 k-points, 6 steps) on 16 vCPUs, summing to 15 min.", "r²SCAN single point, 6 runs: from 33 s (10 atoms, 1,700 k-points) to 8.5 min (80 atoms, 45 k-points, cell with vacuum) on 16 vCPUs, summing to 20 min.", "Together these used 11 vCPU-hours.", "These runs were for 6 cuts of its faces together."]}}